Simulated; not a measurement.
{"formula": "KMgF3", "space_group": "Pm-3m", "property": "the optical frequencies, with the atoms that move in each", "method": {"name": "lattice dynamics at Γ, starting from the crystal as relaxed in RPBE", "program": "our DFT code", "run_in": "RPBE", "as_run": ["Our DFT code calculated the vibrations at Γ by perturbation theory in RPBE, for the relaxed crystal."], "in_general": "The harmonic frequencies at the zone centre of the primitive cell are calculated in the ground state's own method and magnetic order, for a metal or an insulator. They leave out the longitudinal shift, anharmonicity and the rest of the zone, so they can't show that a crystal is stable. Against 15 or more crystals' measurements, r²SCAN's and HSE06's highest frequency was typically 2 or 3% off, more if soft. Our DFT code gives the force constants, or VASP the forces on displaced atoms, from which our own scripts take them. The scripts impose the crystal's symmetry and the acoustic sum rule, and find the modes."}, "notes": ["Our DFT code calculated the vibrations at Γ by perturbation theory in RPBE, for the relaxed crystal."], "structure": {"cell": {"a": 4.138}, "sites": [["K", "1a", 0, 0, 0], ["Mg", "1b", 0.5, 0.5, 0.5], ["F", "3c", 0, 0.5, 0.5]], "relaxed_in": "RPBE", "starting_structure": "a measured one from the Crystallography Open Database"}, "values": {"lowest_optical_vibration_at_Γ_in_cm⁻¹": 130, "highest_vibration_at_Γ_without_the_longitudinal_shift_in_cm⁻¹": 370}, "notes_on_the_results": {"notes": ["Optical vibrations at Γ in cm⁻¹, each with the element that has the largest share of its kinetic energy: 130 (×3, 66% K), 178 (×3, 100% F), 274 (×3, 57% Mg), 370 (×3, 82% F). In a polar crystal these are the transverse frequencies.", "Each element's frequency in cm⁻¹, if one of its atoms moved in every primitive cell, all in step, with the other atoms held, as a root mean square over sites and directions: K 109, Mg 262 and F 245. The root mean square of all the frequencies at Γ, with the three acoustic ones as zero, is 228 cm⁻¹."]}, "run_times": {"this_calculation": ["Our DFT code, RPBE DFPT Γ-point phonons with their ground state (5 atoms, 128 k-points): 6 s on 4 vCPUs (AMD EPYC)."]}}